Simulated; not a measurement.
{"formula": "K3Na3CuBr8", "space_group": "C2/m", "property": "relaxed structure and formation energy", "method": {"name": "r²SCAN+U+rVV10 (U = 3 eV on Cu)", "program": "dft", "known_error": "On oxides, oxysalts and halides of mono- and divalent Cu in our tests, each left out of the fit of its elements' energies, it missed measured formation enthalpies by 0.02 eV per atom on average. Its competing phases and elements may have used any of our builds. Put on one zero, their energies agreed within 0.13 meV per atom in nine of ten, but about one magnetic run in fifty ended in another state."}, "notes": ["A learned potential took the relaxation's first steps, and DFT finished it. No distortion of lower symmetry was looked for, except any that an order of spins or orbitals brings, so the crystal may be unstable against one.", "The hull is built from a list of measured and predicted phases of these elements, in the same method. Most of those were relaxed by a learned potential and then loosely by DFT, which in a few left the potential's cell as it was.", "The energies of the metals with a U, and of O₂, F₂ and Cl₂, each have a shift that is fitted to measured formation enthalpies.", "A label such as K1 counts that element's sites, in the structure's order.", "The formation energy is relative to bcc K, bcc Na, Cu's fitted energy and solid Br₂.", "Our list of phases has no other structure of this formula, so none was compared.", "Its gap is called direct or indirect in the zone of the magnetic cell, which is twice as large as the crystal's primitive cell and folds its bands.", "In our tests on five chlorides and bromides, the gap in r²SCAN with a U was up to 1.5 eV too narrow.", "r²SCAN+U+rVV10 can choose the wrong magnetic order, or give one to a crystal that really has none.", "With a U, an order of the d orbitals can distort a crystal far more than it really does."], "caution": "Some of these results are doubtful; see the notes after them.", "values": {"formation_energy_eV_per_atom": -1.558, "energy_above_hull_meV_per_atom": 45, "band_gap_eV": 1.15, "gap_is_direct": true, "least_direct_gap_eV": 1.15, "density_g_per_cm3": 3.22, "volume_Å3_per_atom": 30.59, "magnetic_order": "antiferromagnetic", "kind_of_order_is_decided_in_this_method": false, "net_moment_μB_per_formula_unit": 0.0, "dimensions_of_bonding": 3, "is_polar": false, "nearest_neighbours_Å": {"Cu–Br": 2.48, "Na–Br": 2.92, "K–Br": 3.18}, "neighbours": {"K1 and K2": "6 Br at 3.18 to 3.25 Å", "Na1 and Na2": "6 Br at 2.92 to 3.02 Å [NaBr₆ octahedron, angles 71 to 109°]", "Cu": "6 Br (4 at 2.48 and 2 at 3.20 Å)", "Br1": "3 Na (2 at 2.94 and 1 at 2.95 Å) and 3 K (2 at 3.18 and 1 at 3.22 Å)", "Br2": "2 Na at 2.92 Å, 2 K at 3.20 Å and 1 Cu at 3.20 Å", "Br3": "1 Cu at 2.48 Å, 2 Na at 2.99 and 3.02 Å and 2 K at 3.24 and 3.25 Å"}, "lowest_mixture_of_other_formulas": [{"formula": "NaBr", "space_group": "Fm-3m", "share_of_atoms": 0.4, "formation_energy_eV_per_atom": -1.8, "structure_is_from": "the Materials Project"}, {"formula": "KCuBr3", "space_group": "P2_1/c", "share_of_atoms": 0.333, "formation_energy_eV_per_atom": -1.066, "structure_is_by_analogy": true}, {"formula": "KBr", "space_group": "Fm-3m", "share_of_atoms": 0.267, "formation_energy_eV_per_atom": -1.979, "structure_is_from": "the Materials Project"}], "energy_above_that_mixture_meV_per_atom": 45}, "structure": {"cell": {"a": 14.827, "b": 8.382, "c": 8.899, "beta": 123.93}, "sites": [["K", "2a", 0, 0, 0], ["K", "4e", 0.25, 0.25, 0], ["Na", "2d", 0, 0.5, 0.5], ["Na", "4f", 0.25, 0.25, 0.5], ["Cu", "2c", 0, 0, 0.5], ["Br", "4i", 0.2604, 0, 0.2788], ["Br", "4i", 0.2603, 0, 0.7385], ["Br", "8j", 0.0076, 0.2105, 0.312]], "relaxed_in": "r²SCAN+U+rVV10 (U = 3 eV on Cu)", "before_relaxation": {"source": "a calculated one from the Alexandria database", "space_group": "R-3m", "cell": {"a": 8.685, "c": 22.631}, "sites": [["K", "9d", 0.5, 0, 0.5], ["Na", "9e", 0.5, 0, 0], ["Cu", "3a", 0, 0, 0], ["Br", "6c", 0, 0, 0.2592], ["Br", "18h", 0.1477, 0.8523, 0.066]]}}, "notes_on_the_results": {"notes": ["The crystal's relaxation began in space group R-3m with 15 atoms in the primitive cell, and didn't keep that symmetry.", "Through its 6 Br, each Na shares edges with 4 Na and 2 Cu. Through its 6 Br, Cu shares edges with 6 Na. That count leaves out K.", "The magnetic order is undecided, since the lowest states are too close to rank with confidence. The spins lie 8.4 Å or more apart and hardly couple, so they would be paramagnetic at all but the lowest temperatures.", "The gap depends on the order: in r²SCAN+U+rVV10 and on the same k-points, another state, with a net moment of 1.0 μB per formula unit, has a gap that is 0.05 eV narrower.", "Occupations of the d shells' natural orbitals, out of 1 for each spin, with U = 3 eV on Cu: Cu, majority 1.00 × 4, 0.99 and minority 1.00 × 3, 0.99, 0.53.", "The electrons with a U may settle in several states, and this is the lowest that a search found in this cell. The orbitals with a U have less symmetry than the starting structure, and the atoms were free to follow."]}, "run_times": {"relaxation_and_ground_state": ["The learned potential PET-MAD, first guess at the structure, which DFT may not use (15 atoms): 14 s on 4 vCPUs (AMD EPYC).", "r²SCAN+U+rVV10 single point (15 atoms, 25 k-points, spin-polarised): 1.8 min on 4 vCPUs (Intel Xeon).", "r²SCAN+U+rVV10 search for the lowest filling of the orbitals, 2 runs (15 atoms, 9 k-points, spin-polarised, light settings): 70 s to 4.8 min each on 4 vCPUs (Intel Xeon).", "r²SCAN+U+rVV10 search for the lowest filling of the orbitals (30 atoms, 4 k-points, spin-polarised, light settings): 18 s on 16 vCPUs (Intel Xeon).", "r²SCAN+U+rVV10 single point, 6 runs (15 atoms): from 11 s (3×3×3 k-mesh, light settings) to 32 s (25 k-points, spin-polarised) on 4 vCPUs (Intel Xeon), summing to 2.5 min.", "r²SCAN+U+rVV10 single point, 16 runs (spin-polarised): from 7 s (30 atoms, 15 k-points, light settings) to 58 s (30 atoms, 54 k-points) on 16 vCPUs, summing to 4.0 min.", "r²SCAN+U+rVV10 relaxation, 3 runs (15 atoms, spin-polarised): from 32 s (48 k-points, 3 steps) to 60 s (48 k-points, 7 steps) on 16 vCPUs (Intel Xeon), summing to 2.1 min.", "r²SCAN+U+rVV10 single point with band energies, 2 runs (30 atoms, 54 k-points, spin-polarised): 76 s (bands at 23 k-points) and 82 s (bands at 68 k-points) on 16 vCPUs (Intel Xeon).", "Together these used 3.1 vCPU-hours."]}}